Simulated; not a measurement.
{"formula": "Zn2MnSbO6", "space_group": "P1", "property": "orbital make-up of the electronic states", "method": {"name": "r²SCAN+U (U = 1.7 eV on Mn), with Löwdin's projections of the states", "program": "our DFT code", "known_error": "In our tests on eleven compounds of Cr to Ni, VASP's U, which acts on other orbitals than our DFT code's, gave the d states 1 to 9 points more of the valence edge, in one made the lowest empty state another band's, and moved the d states' centre up by up to 0.4 eV and the anion's p down by up to 0.6 in the five where those were compared, while another choice of orbitals often changes a share by 10 to 60% of itself."}, "notes": ["Our DFT code projects the states on free atoms' orbitals, made orthogonal by Löwdin's method, and our own script averages over energy, so counts and shares are approximate.", "A shell's centre is the mean energy of the middle 80% of its filled states, over all its element's atoms, and its marks are the means around their 10% and 90% points. Its count includes its share of the bonds, so a formally empty shell has one too.", "What a shell has below the lowest energy that is counted, as in the 2s bands of N, O and F, is left out, so its count can be short.", "In our tests against measurement (in arXiv:1505.05245 and arXiv:2007.11150), r²SCAN put the d states of Zn and Cd 1.6 to 3.2 eV too high.", "Energies are from the valence-band top, and states are counted down to −12 eV, or −17 for Zn 3d and Sb 5s. A shell may have gaps between its marks, so its centre is a mean and needn't be a level. Weight in a distant band can pull a mark far out, and the centre too.", "The U lowers the filled states of the shell that it acts on and raises the empty ones, so these figures depend on its size.", "The shares of the highest filled and the lowest empty state are means over any states that are degenerate with them. Those within 0.3 eV can differ, since a flatter band nearby can outweigh that state.", "The rest of the states lies in shells that aren't named, such as most elements' outer s, or in no orbital, as between the atoms. Most metals' empty p shells aren't projected on, so their neighbours' counts and shares take in part of that weight.", "These states are calculated without spin–orbit coupling, which would split Sb 5p.", "The remaining notes are on the crystal's structure and ground state.", "In our tests on oxides, the gap in r²SCAN with a U missed measured ones by 0.5 eV on average, and was about as often too wide as too narrow.", "r²SCAN+U can choose the wrong magnetic order, or give one to a crystal that really has none."], "caution": "The crystal's structure or ground state is in some doubt; see the notes after the results.", "structure": {"cell": {"a": 5.074, "b": 5.203, "c": 5.343, "alpha": 63.14, "beta": 89.91, "gamma": 62.11}, "sites": [["Zn", "1a", 0, 0, 0], ["Zn", "1a", 0.4829, 0.0186, 0.4925], ["Mn", "1a", 0.267, 0.4602, 0.8409], ["Sb", "1a", 0.7694, 0.4551, 0.3479], ["O", "1a", 0.046, 0.2935, 0.1195], ["O", "1a", 0.1568, 0.2933, 0.6281], ["O", "1a", 0.3894, 0.5625, 0.1153], ["O", "1a", 0.5261, 0.5789, 0.6158], ["O", "1a", 0.6765, 0.9191, 0.1515], ["O", "1a", 0.8644, 0.9902, 0.6202]], "relaxed_in": "r²SCAN+U (U = 1.7 eV on Mn)", "starting_structure": "a calculated one from the Alexandria database"}, "values": {"filled_shells": {"Zn 3d": {"electrons_per_atom": 9.9, "centre_eV": -4.69, "lower_mark_eV": -5.8, "upper_mark_eV": -2.6}, "Mn 3d": {"electrons_per_atom": 4.9, "centre_eV": -3.47, "lower_mark_eV": -5.8, "upper_mark_eV": -0.9}, "Sb 5s": {"electrons_per_atom": 0.7, "centre_eV": -8.66, "lower_mark_eV": -8.9, "upper_mark_eV": -5.6}, "Sb 5p": {"electrons_per_atom": 1.1, "centre_eV": -5.39, "lower_mark_eV": -6.6, "upper_mark_eV": -2.6}, "O 2p": {"electrons_per_atom": 5.2, "centre_eV": -3.17, "lower_mark_eV": -6.3, "upper_mark_eV": -0.9}}, "shares_within_0.3_eV_of_the_valence_band_top_percent": {"O 2p": 60, "Mn 3d": 32, "Zn 3d": 3, "Sb 5p": 1, "the rest": 4}, "shares_within_0.3_eV_of_the_conduction_band_bottom_percent": {"Mn 3d": 51, "O 2p": 35, "Sb 5s": 3, "Sb 5p": 2, "Zn 3d": 1, "the rest": 8}, "shares_of_the_highest_filled_state_percent": {"O 2p": 61, "Mn 3d": 32, "Zn 3d": 2, "Sb 5s": 1, "the rest": 4}, "shares_of_the_lowest_empty_state_percent": {"Mn 3d": 49, "O 2p": 36, "Sb 5s": 5, "Zn 3d": 1, "the rest": 9}}, "ground_state": {"method": "r²SCAN+U", "program": "our DFT code", "energy_above_hull_meV_per_atom": 41, "magnetic_order": "antiferromagnetic"}, "notes_on_the_results": {"notes": ["The remaining notes are on the crystal's structure and ground state.", "The electrons with a U may settle in several states, and this is the lowest that a search found in this cell."]}, "run_times": {"this_property": ["Our DFT code, r²SCAN+U single point with density of states (20 atoms, 100 k-points, 847-point k-mesh for the density of states, spin-polarised): 2.4 min on 16 vCPUs (AMD EPYC)."]}}